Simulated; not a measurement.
{"formula": "Ni2Zn3Ge", "space_group": "Fd-3m", "property": "surface energy and work function", "of": {"face": "(1 1 0)", "terminations": ["half a plane of NiZn2, with Ge at 0.52 Å beneath it as cut", "half a plane of NiZn2, with Ni2Zn2Ge at 1.38 Å beneath it as cut"]}, "method": {"name": "r²SCAN on a slab", "program": "dft", "known_error": "In our r²SCAN tests, work functions were 0.2 eV too low on average and up to 0.7 (37 faces of 16 crystals), and five elements' mean surface energies within 21% of measurement; compounds' are untested."}, "notes": ["The slab has no spin, so any moment that Ni would take up at the face is left out.", "The surface stress is rough: in our test on one face of a metal, it went from 0.8 to 1.9 N/m with the mesh and the thickness.", "The cut leaves half of one plane on each side, and a face that ends in a whole plane can have very different values.", "The cut breaks 24.5 Ni–Zn (2.47 to 2.79 Å), 22.0 Zn–Zn (2.80 to 2.87 Å), 12.2 Zn–Ge (2.80 Å), 8.6 Ni–Ge (2.36 Å) and 3.7 Ni–Ni (2.69 Å) bonds per nm², for the two new faces together.", "The slab's two sides differ, so its energy and stress are their means, and any pair of numbers is in the order of the terminations.", "The slab is bare and stoichiometric. A learned potential (PET-OMat) chose its cut and starting positions, from which r²SCAN relaxed it, with its middle held. A reconstruction may have been missed, and no other thickness was tried."], "structure": {"origin_choice": 2, "cell": {"a": 10.756}, "sites": [["Ni", "32e", 0.2136, 0.2136, 0.2136], ["Zn", "48f", 0.441, 0.125, 0.125], ["Ge", "16c", 0, 0, 0]], "relaxed_in": "r²SCAN", "starting_structure": "a calculated one from the Materials Project", "slab": {"atoms": 72, "thickness_A": 11.4, "surface_cell": {"a": 7.61, "b": 10.76, "gamma": 90.0}}}, "values": {"mean_surface_energy_J_per_m2": 1.51, "work_function_eV": [4.57, 4.41], "mean_tensile_surface_stress_averaged_over_directions_N_per_m": 1.7, "outer_atoms_move_out_from_slab_middle_A": [{"Ni": -0.25, "Zn": -0.29}, {"Ni": -0.25, "Zn": -0.46}]}, "ground_state": {"method": "r²SCAN", "program": "dft", "energy_above_hull_meV_per_atom": 13, "magnetic_order": "none"}, "notes_on_the_results": {"notes": ["Another cut of this face gives 1.43 J/m², as the mean of its two sides."]}, "run_times": {"this_property": ["The learned potential PET-OMat, first guess at the structure, which DFT may not use (24 atoms): 14 s on 4 vCPUs (AMD EPYC).", "The learned potential PET-OMat, screening and relaxations of candidate slabs, 4 runs: from 84 s (at most 112 atoms, 1 face) to 2.8 min (at most 139 atoms, 3 faces) on 16 vCPUs, summing to 9.8 min.", "r²SCAN relaxation in a fixed cell (48 atoms, 25 k-points, cell with vacuum, 4 steps): 5.0 min on 4 vCPUs (Intel Xeon Platinum 8175M).", "r²SCAN relaxation in a fixed cell (48 atoms, 25 k-points, cell with vacuum, 5 steps): 6 s on one H100 GPU.", "r²SCAN relaxation in a fixed cell, 5 runs (cell with vacuum): from 31 s (48 atoms, 25 k-points, 4 steps) to 3.0 min (72 atoms, 20 k-points, 5 steps) on 16 vCPUs (AMD EPYC), summing to 7.5 min.", "r²SCAN single point, 8 runs: from 42 s (48 atoms, 64 k-points, cell with vacuum) to 3.8 min (48 atoms, 440 k-points) on 16 vCPUs, summing to 17 min.", "r²SCAN single point, 3 runs: from 2.5 min (24 atoms, 704 k-points) to 5.3 min (24 atoms, 832 k-points) on 4 vCPUs, summing to 12 min.", "Together these used 10 vCPU-hours and 6 s of an H100.", "These runs were for 7 cuts of its faces together."]}}